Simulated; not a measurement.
{"formula": "Rh3In2Se2", "space_group": "R-3m", "property": "plasma frequency and Fermi velocity", "method": {"name": "r²SCAN", "program": "The DFT code and BoltzTraP2 26.3.1", "known_error": "In our tests on 28 metals, its plasma frequencies missed the measured ones by 13% in the median and were mostly too high, most of all in the magnets Fe and FeSn, at 1.7 and 2.6 times the measured."}, "notes": ["BoltzTraP2 interpolated the bands from 189 irreducible k-points. The sums over the Fermi surface are at 300 K, without spin–orbit coupling. The plasma frequency is Drude's, unscreened. All electrons are taken to have one mean free path λ, which isn't calculated. Correlations that make electrons heavier are left out."], "structure": {"cell": {"a": 5.677, "c": 14.122}, "sites": [["Rh", "9d", 0.5, 0, 0.5], ["In", "3a", 0, 0, 0], ["In", "3b", 0, 0, 0.5], ["Se", "6c", 0, 0, 0.2902]], "relaxed_in": "r²SCAN", "starting_structure": "a calculated one, made by putting other elements into a structure from the Materials Project or the Crystallography Open Database and relaxing it with the learned potential PET-OMat"}, "values": {"plasma_frequency_eV": 3.0, "rms_fermi_velocity_1e5_m_per_s": 3.68, "resistivity_times_mean_free_path_1e-16_ohm_m2": 20.9, "lowest_plasma_frequency_eV": 2.85, "highest_plasma_frequency_eV": 3.28, "resistivity_times_mean_free_path_along_best_axis_1e-16_ohm_m2": 17.4, "resistivity_times_mean_free_path_along_worst_axis_1e-16_ohm_m2": 23.3}, "ground_state": {"method": "r²SCAN", "program": "dft", "energy_above_hull_meV_per_atom": 7, "magnetic_order": "none"}, "notes_on_the_results": {"notes": ["The plasma frequency is 2.85 eV in the ab plane and 3.28 along c, with a root mean square of 3.00. On their own k-mesh, these sums have 0.48 states per eV and atom at the Fermi level.", "The resistivity times λ is 23.3 × 10⁻¹⁶ Ω m² in the ab plane and 17.4 along c, with a harmonic mean of 20.9."]}, "run_times": {"this_property": ["r²SCAN single point with band energies, 2 runs (7 atoms, 7×7×7 k-mesh): 13 s (bands at 65 k-points) and 20 s (bands at 189 k-points) on 4 vCPUs (AMD EPYC).", "r²SCAN single point with band energies (7 atoms, 7×7×7 k-mesh, bands at 320 k-points): 13 s on 16 vCPUs (AMD EPYC).", "BoltzTraP2, band interpolation and Boltzmann transport, 2 runs (7 atoms, 2 bands): 2 s (65 irreducible k-points) and 2 s (189 irreducible k-points) on 4 vCPUs (AMD EPYC).", "Together these used 5.9 vCPU-minutes."]}}